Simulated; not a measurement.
{"formula": "CaY2O4", "space_group": "Pnma", "property": "surface energy and band edges", "of": {"face": "(1 0 0)", "termination": "half a plane of Ca, with O at 0.27 Å, O at 1.06 Å, Y at 1.57 Å, YO at 1.70 Å, O at 2.36 Å, O at 2.46 Å, YO at 3.12 Å, Y at 3.25 Å, O at 3.76 Å, O at 4.55 Å, 2 Ca at 4.85 Å and O at 5.16 Å beneath it as cut"}, "method": {"name": "r²SCAN on a slab, with HSE06 for the band edges that are marked so", "program": "dft", "known_error": "In our tests on ten faces, ionisation energies were on average 0.4 eV off in HSE06 and 0.8 in r²SCAN, and up to 1.1 and 1.7 too low (MgO), and seven faces' affinities 0.3 and 0.4 eV off on average, and up to 0.9 and 1.2; the surface energy is untested."}, "notes": ["The band edges are the crystal's own, and leave out the face's states in the gap.", "The cut leaves half of one plane on each side, and a face that ends in a whole plane can have very different values.", "The cut breaks 10.1 Ca–O (2.54 Å) and 10.1 Y–O (2.22 to 3.09 Å) bonds per nm², besides 5.1 Ca–O (3.03 Å) contacts, for the two new faces together.", "The slab is bare and stoichiometric. A learned potential (PET-OMat) chose its cut and starting positions, from which r²SCAN relaxed it, with its middle held. A reconstruction may have been missed.", "The remaining notes are on the crystal's structure and ground state.", "The gap in r²SCAN is typically 20 to 30% too narrow, by our tests."], "caution": "Some of these results are doubtful; see the notes after them.", "values": {"surface_energy_J_per_m2": 1.12, "ionisation_energy_eV": 4.64, "electron_affinity_eV": 0.39, "ionisation_energy_hse06_eV": 5.28, "electron_affinity_hse06_eV": -0.03, "gap_at_face_eV": 3.47, "empty_surface_states_below_conduction_bottom_eV": 0.79, "tensile_surface_stress_averaged_over_directions_N_per_m": -0.4, "outer_atoms_move_out_from_slab_middle_A": {"Ca": -0.26}}, "structure": {"cell": {"a": 9.773, "b": 3.37, "c": 11.717}, "sites": [["Ca", "4c", 0.2466, 0.25, 0.1467], ["Y", "4c", 0.0862, 0.25, 0.3885], ["Y", "4c", 0.0718, 0.25, 0.8862], ["O", "4c", 0.0739, 0.25, 0.5831], ["O", "4c", 0.281, 0.25, 0.8128], ["O", "4c", 0.3623, 0.25, 0.5166], ["O", "4c", 0.5055, 0.25, 0.2888]], "relaxed_in": "r²SCAN", "starting_structure": "a calculated one from the Materials Project", "slab": {"atoms": 84, "thickness_A": 29.3, "surface_cell": {"a": 3.37, "b": 11.72, "gamma": 90.0}}}, "ground_state": {"method": "r²SCAN", "program": "dft", "energy_above_hull_meV_per_atom": 60, "magnetic_order": "none"}, "notes_on_the_results": {"notes": ["The lowest of the face's empty states lies only 1.17 eV under the vacuum level, and so may reach well outside the face."]}, "run_times": {"this_property": ["The learned potential PET-OMat, first guess at the structure, which DFT may not use (28 atoms): 15 s on 4 vCPUs (AMD EPYC).", "The learned potential PET-OMat, screening and relaxations of candidate slabs, 4 runs: from 2.4 min (at most 128 atoms, 1 face) to 11 min (at most 128 atoms, 13 faces) on 16 vCPUs (AMD EPYC), summing to 25 min.", "r²SCAN relaxation in a fixed cell, 6 runs (10 k-points, cell with vacuum): from 11 s (28 atoms, 5 steps) to 1.8 min (84 atoms, 8 steps) on 16 vCPUs, summing to 4.5 min.", "r²SCAN single point, 7 runs: from 14 s (28 atoms, 54 k-points) to 61 s (56 atoms, 4 k-points, cell with vacuum) on 4 vCPUs, summing to 3.2 min.", "r²SCAN single point, 5 runs (cell with vacuum): from 39 s (84 atoms, 12 k-points) to 76 s (56 atoms, 12 k-points) on 16 vCPUs, summing to 4.2 min.", "r²SCAN single point with band energies, 3 runs (bands at 23 k-points, cell with vacuum): from 79 s (56 atoms, 18 k-points) to 3.5 min (84 atoms, 12 k-points) on 16 vCPUs, summing to 6.1 min.", "r²SCAN single point with band energies, 2 runs (28 atoms, bands at 1 k-point): 18 s (12 k-points) and 24 s (24 k-points) on 4 vCPUs.", "HSE06 single point, 4 runs: from 12 s (28 atoms, 12 k-points) to 3.7 min (56 atoms, 8 k-points, cell with vacuum) on 16 vCPUs, summing to 6.1 min.", "Together these used 12 vCPU-hours.", "These runs were for 3 cuts of its faces together."]}}